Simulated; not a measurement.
{"formula": "RhP2", "space_group": "P2_1/c", "property": "effective masses", "method": {"name": "r²SCAN without spin–orbit coupling or phonons, as the bare bands' conductivity masses, averaged over each edge's carriers at 300 K", "program": "The DFT code and BoltzTraP2 26.3.1", "known_error": "We have no test on the edges of a gap that may lie between d levels, whose masses depend strongly on the functional."}, "notes": ["A carrier's mass is the harmonic mean over directions.", "The distance to the next band is the least at one k-point, among the states within 0.1 eV of the edge.", "Coordinates of k are in the reciprocal axes of the conventional cell."], "caution": "Some of these results are doubtful; see the notes after them.", "structure": {"cell": {"a": 5.766, "b": 5.81, "c": 5.858, "beta": 112.47}, "sites": [["Rh", "4e", 0.2278, 0.0016, 0.2105], ["P", "4e", 0.1656, 0.1226, 0.8131], ["P", "4e", 0.3398, 0.6199, 0.1335]], "relaxed_in": "r²SCAN", "starting_structure": "a calculated one from the Materials Project"}, "values": {"electron_mass_mₑ": 1.8, "electron_masses_by_direction_mₑ": {"at 5° from a": 1.1, "along b": 2.3, "at 5° from the normal to the ab plane": 2.9}, "electron_density_of_states_mass_mₑ": 2.0, "effective_density_of_conduction_states_at_300_K_per_cm3": 6.9e+19, "conduction_bottom_at": "Γ", "distance_to_the_next_conduction_band_eV": 0.71, "hole_mass_mₑ": 0.37, "hole_masses_by_direction_mₑ": {"at 29° from a": 0.31, "along b": 0.33, "at 29° from the normal to the ab plane": 0.57}, "hole_density_of_states_mass_mₑ": 1.3, "effective_density_of_valence_states_at_300_K_per_cm3": 3.9e+19, "valence_top_at": "near k = (0.42, 0.48, −0.54)", "distance_to_the_next_valence_band_eV": 0.0}, "ground_state": {"method": "r²SCAN", "program": "dft", "energy_above_hull_meV_per_atom": 0, "magnetic_order": "none"}, "notes_on_the_results": {"notes": ["The gap of these bands, 0.45 eV, is well under HSE06's with spin–orbit coupling, 0.82, but HSE06 can overstate the gaps of such compounds, so either may be the nearer.", "The remaining notes are on the crystal's structure and ground state.", "In r²SCAN, a gap as narrow as this crystal's is often half the real one, or less."]}, "run_times": {"this_property": ["r²SCAN single point with band energies, 5 runs (12 atoms, 128 k-points): from 4 s (bands at 100 k-points) to 21 s (bands at 320 k-points) on 16 vCPUs, summing to 67 s.", "r²SCAN single point with band energies (12 atoms, 128 k-points, bands at 1 k-point): 14 s on 4 vCPUs (Intel Xeon).", "BoltzTraP2, band interpolation and Boltzmann transport (12 atoms, 4 bands, 587 irreducible k-points): 9 s on 4 vCPUs (Intel Xeon).", "Together these used 19 vCPU-minutes."]}}